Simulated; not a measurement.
{"formula": "C16H14K2N6O5", "space_group": "C2", "property": "effective masses", "method": {"name": "r²SCAN+rVV10 without spin–orbit coupling or phonons, as the bare bands' conductivity masses, averaged over each edge's carriers at 300 K", "program": "The DFT code and BoltzTraP2 26.3.1"}, "notes": ["The layers lie in the ab plane.", "A carrier's mass is the harmonic mean over directions.", "The distance to the next band is the least at one k-point, among the states within 0.1 eV of the edge.", "A density-of-states mass gives the effective density of states at 300 K, and can lie under the conductivity mass where a band isn't parabolic.", "Values are capped at 50 mₑ. A heavier mass is only rough, and the interpolation's noise can make it far too light.", "Coordinates of k are in the reciprocal axes of the conventional cell.", "The remaining notes are on the crystal's structure and ground state.", "The gap in r²SCAN+rVV10 is typically 20 to 30% too narrow, by our tests."], "caution": "Some of these results are doubtful; see the notes after them.", "structure": {"cell": {"a": 11.877, "b": 4.532, "c": 17.212, "beta": 106.69}, "sites": [["K", "4c", 0.1185, -0.0122, 0.9302], ["C", "4c", 0.0072, 0.7116, 0.3872], ["C", "4c", 0.0297, 0.8861, 0.3263], ["C", "4c", 0.0978, 0.5344, 0.4312], ["C", "4c", 0.1403, 0.8798, 0.312], ["C", "4c", 0.1925, 0.9543, 0.1283], ["C", "4c", 0.212, 0.1414, 0.2056], ["C", "4c", 0.2085, 0.5306, 0.4161], ["C", "4c", 0.2326, 0.7027, 0.3564], ["O", "2a", 0, 0.3696, 0], ["O", "4c", 0.1082, 0.7758, 0.1118], ["O", "4c", 0.2365, 0.5003, 0.9119], ["N", "4c", 0.021, 0.1909, 0.228], ["N", "4c", 0.0404, 0.0805, 0.7274], ["N", "4c", 0.1301, 0.0757, 0.2508], ["H", "4c", 0.0485, 0.5034, 0.0409], ["H", "4c", 0.0779, 0.7132, 0.6014], ["H", "4c", 0.0848, 0.3916, 0.4784], ["H", "4c", 0.2024, 0.374, 0.1886], ["H", "4c", 0.1835, 0.1964, 0.6567], ["H", "4c", 0.1987, 0.6042, 0.7557], ["H", "4c", 0.2239, 0.8877, 0.547]], "relaxed_in": "r²SCAN+rVV10", "starting_structure": "a measured one from the Crystallography Open Database"}, "values": {"electron_mass_mₑ": 5.0, "electron_masses_by_direction_mₑ": {"along a": 3.2, "along b": 3.6, "normal to the ab plane": "over 50"}, "electron_mass_within_layers_mₑ": 3.4, "electron_density_of_states_mass_mₑ": 3.6, "effective_density_of_conduction_states_at_300_K_per_cm3": 1.7e+20, "conduction_bottom_at": "zone-boundary point k = (1, 0, 0)", "distance_to_the_next_conduction_band_eV": 0.2, "hole_mass_mₑ": 13, "hole_masses_by_direction_mₑ": {"along b": 4.7, "at 17° from [10−1]": "over 50", "at 5° from [101]": "over 50"}, "hole_mass_within_layers_mₑ": 8.7, "hole_density_of_states_mass_mₑ": 11, "effective_density_of_valence_states_at_300_K_per_cm3": 8.8e+20, "valence_top_at": "zone-boundary point k = (0.5, 0.5, 0)", "distance_to_the_next_valence_band_eV": 0.02}, "ground_state": {"method": "r²SCAN+rVV10", "program": "dft", "energy_above_hull_meV_per_atom": 212, "magnetic_order": "none"}, "notes_on_the_results": {"notes": ["Electrons, whose edge lies at the zone-boundary point k = (1, 0, 0): 3.22 mₑ along a, 3.65 along b and 85 normal to the ab plane, with a harmonic mean of 5.03. Within the layers the mass runs from 3.22 mₑ along a to 3.65 along b, with a harmonic mean of 3.42. Their density-of-states mass, with all bands and valleys, is 3.63 mₑ. At the edge's own wavevector, the next band lies 0.28 eV higher. Among the states within 0.1 eV of the edge, that vertical distance falls to about 0.20 eV.", "Holes, whose edge lies at the zone-boundary point k = (0.5, 0.5, 0): 4.65 mₑ along b, 56 at 17° from [10−1] and 160 at 5° from [101], with a harmonic mean of 12.5. Within the layers the mass runs from 4.65 mₑ along b to 65 along a, with a harmonic mean of 8.68, or 8.51 with the heavier counted as 50. Their density-of-states mass, with all bands and valleys, is 10.7 mₑ. At the edge's own wavevector, the next band lies 0.07 eV lower. Among the states within 0.1 eV of the edge, that vertical distance falls to about 0.02 eV.", "HSE06 puts the valence top at zone-boundary point k = (0.5, 0.5, −0.5), so the holes' masses may differ from these.", "The remaining notes are on the crystal's structure and ground state.", "Its volume ends 7% smaller than in the measured structure from which it began. The calculation leaves out thermal and zero-point expansion."], "on_the_method": {"known_error": "We have no test on bands as narrow as its electrons' and holes', whose masses depend strongly on the functional, and whose real carriers often hop as small polarons."}}, "run_times": {"this_property": ["r²SCAN+rVV10 single point with band energies, 4 runs (43 atoms, 25 k-points): from 17 s (bands at 39 k-points) to 1.8 min (bands at 320 k-points) on 16 vCPUs (AMD EPYC), summing to 4.3 min.", "BoltzTraP2, band interpolation and Boltzmann transport (43 atoms, 8 bands, 158 irreducible k-points): 3 s on 4 vCPUs (AMD EPYC).", "Together these used 68 vCPU-minutes."]}}